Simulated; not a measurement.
{"formula": "Rb8Au2O3", "space_group": "C2/m", "property": "refractive index and optical absorption", "method": {"name": "r²SCAN+rVV10 by independent particles, moved to HSE06's gap, without excitons, local fields, phonons or spin–orbit coupling", "program": "dft", "known_error": "In our tests on 54 crystals with direct gaps over 1.2 eV, it missed the refractive index measured below the gap by 3% on average, while Abbe numbers were about a quarter too high, and absorption near the edge was often only half the measured."}, "notes": ["If p, d or f levels of Au form a band edge, spin–orbit coupling mixes them, which can brighten a weak or forbidden transition, though not one that parity forbids, and can shrink the spread between polarisations.", "The onsets share the error of HSE06's gap. In our tests on 150 semiconductors to which it gave 1 to 4 eV, HSE06 missed the measured gap by 0.3 eV on average, and was up to about 1 eV too narrow in ionic ones.", "Coordinates of k are in the reciprocal axes of the conventional cell."], "caution": "Some of these results are doubtful; see the notes after them.", "values": {"refractive_index_at_long_wavelengths": 1.92, "electronic_permittivity": 3.67, "refractive_index_at_589_nm": 2.31, "refractive_index_at_589_nm_by_polarisation": {"along b": 2.26, "at 15° from c": 2.28, "at 33° from a": 2.4}, "birefringence_at_long_wavelengths": 0.067, "birefringence_at_589_nm": 0.131, "abbe_number": null, "onset_of_direct_absorption_at_1_per_μm_eV": 2.12, "onset_above_band_gap_eV": 0.33, "onset_of_direct_absorption_at_10_per_μm_eV": 2.38, "direct_absorption_at_589_nm_per_μm": 0.78, "efficiency_of_an_ideal_solar_cell_0.5_μm_thick_by_direct_absorption_percent": 17.3}, "structure": {"cell": {"a": 16.044, "b": 8.379, "c": 7.141, "beta": 108.56}, "sites": [["Rb", "4i", 0.0922, 0, 0.3997], ["Rb", "4i", 0.3878, 0, 0.4978], ["Rb", "8j", 0.0948, 0.2184, 0.8847], ["Au", "4i", 0.2718, 0, 0.8329], ["O", "2a", 0, 0, 0], ["O", "4h", 0, 0.259, 0.5]], "relaxed_in": "r²SCAN+rVV10", "starting_structure": "a calculated one from the Alexandria database"}, "ground_state": {"method": "r²SCAN+rVV10", "program": "dft", "energy_above_hull_meV_per_atom": 51, "magnetic_order": "none"}, "notes_on_the_results": {"notes": ["Every transition is moved up by 0.85 eV, which makes the least direct gap 1.83 eV, as in HSE06. The band gap in HSE06 is 1.79 eV, and without phonons nothing is absorbed between the two.", "The transition across r²SCAN+rVV10's least direct gap, at the zone-boundary point k = (1, 0, 0), is weak: its Kane energy 2|p|²/m is 0.01 eV, as a mean over polarisations. That is summed over the 2 transitions within about 0.03 eV of the lowest. The first transition at that point whose mean Kane energy is 1 eV or more lies 2.69 eV higher.", "Some polarisation reaches 1 per μm at 2.09 eV, and at 2.17 eV all of them do, a spread of 0.08 eV. The first polarisation lies at 6° from c and the last nearly perpendicular to the bc plane, 80° apart.", "Up to 9 eV, the mean ε₂, smoothed by 0.1 eV, has peaks of 3.6 at 2.7 eV, 3.8 at 4.8 eV and 1.2 at 8.0 eV.", "Light of 589 nm lies above the direct gap, so the index there is the real part of a complex one, which we haven't tested and which can change fast with the wavelength. The mean index rises by 0.2061 from 656 to 486 nm, for an Abbe number of 6.4, which doesn't count, since the crystal absorbs at or near those wavelengths.", "Sunlight (AM1.5G) offers 19.9 mA/cm² above the band gap of 1.79 eV, of which a film 500 nm thick on a mirror, with no reflection at its front, absorbs 12.7. With only the radiative loss of a perfect absorber with that gap, a film's efficiency would be 17.3%.", "The remaining notes are on the crystal's structure and ground state.", "In our tests on compounds of Rh, Ir, Pd, Pt or Au with oxygen or a halogen, so narrow a gap in r²SCAN+rVV10 was typically 45 to 65% narrower than HSE06's, which may itself be too wide."]}, "run_times": {"this_property": ["HSE06 single point with band energies (13 atoms, 48 k-points, bands at 6 k-points): 33 s on 32 vCPUs (Intel Xeon).", "r²SCAN+rVV10 single point with independent-particle optics (13 atoms, 48 k-points, 24-point k-mesh for the optics, 142 bands, k·p interpolation between the k-points): 81 s on 4 vCPUs (Intel Xeon).", "r²SCAN+rVV10 single point with independent-particle optics (13 atoms, 48 k-points, 1 k-point for the optics, 23 empty bands): 63 s on 4 vCPUs (Intel Xeon).", "Together these used 27 vCPU-minutes."]}}